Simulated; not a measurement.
{"formula": "BaNi2Cu", "space_group": "R-3m", "property": "Bader charges", "method": {"name": "r²SCAN, with Bader's analysis of the density", "program": "our DFT code", "known_error": "In our tests on over 100 crystals, our DFT code's and VASP's mean charges of an element differed by 0.01 e in the median, and by about 0.3 e at most, in perchlorates, where our DFT code's match a calculation with all the electrons."}, "notes": ["A Bader charge is not an oxidation state: in a salt it's usually smaller, and in an alloy it also counts how the atoms share the space.", "Our own script averages the atoms' charges, and gives any maximum of the density on a bond between two like atoms of a non-metal or metalloid to those atoms.", "Electrons between the atoms, as in an electride, count as an atom's unless the density has a maximum there."], "structure": {"cell": {"a": 4.156, "c": 15.872}, "sites": [["Ba", "3a", 0, 0, 0], ["Ni", "6c", 0, 0, 0.1783], ["Cu", "3b", 0, 0, 0.5]], "relaxed_in": "r²SCAN", "starting_structure": "a calculated one from the Alexandria database"}, "values": {"mean_charges_e": {"Ba": 1.15, "Ni": -0.42, "Cu": -0.32}, "mean_basin_volumes_Å3": {"Ba": 28.2, "Ni": 16.6, "Cu": 17.7}}, "ground_state": {"method": "r²SCAN", "program": "our DFT code", "energy_above_hull_meV_per_atom": 18, "magnetic_order": "none"}, "run_times": {"this_property": ["Our DFT code, r²SCAN single point with Bader charges (4 atoms, 2,560 k-points): 22 s on 4 vCPUs (AMD EPYC)."]}}